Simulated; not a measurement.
{"formula": "TaV2", "space_group": "Fd-3m", "property": "optical response and colour of a metal", "method": {"name": "r²SCAN", "program": "dft", "known_error": "In our tests on 21 metals, its reflectance near 633 nm missed the measured one by 4 percentage points in the median, but by 19 to 28 in copper, TiN and AuAl₂, and in an earlier test by 38 in VN."}, "notes": ["The spectrum is that of independent particles, without local fields or spin–orbit coupling. The free electrons' damping isn't calculated, but taken as 0.1 eV. The transitions between bands are smeared by 0.1 eV, and their lifetimes, which would smooth peaks and dips, are left out.", "A reflectance is a flat surface's at normal incidence, and the colour is that of its mirror reflection in daylight. They and ε are means over polarisations. The film is free-standing and has that mean ε, and the sunlight is AM1.5G. The sphere is far smaller than the wavelength, and a value for a range is a mean over photon energy.", "The lowest plasmon is taken as the first energy at which ε₁ rises through zero with an ε₂ under 2, or under 5 if that zero is sharp. The strongest peak of energy loss can lie far higher. Over 8 eV ε₁ often grazes zero, so the plasmon can be many eV wide, and another zero could have counted. Its energy hasn't been tested against measurement.", "The remaining notes are on the crystal's structure and ground state.", "A real form can lie above another if it is made at high pressure or temperature. DFT can also misrank two forms, as r²SCAN puts rutile above anatase, and hcp Co above bcc."], "values": {"unscreened_plasma_energy_of_free_electrons_eV": 3.32, "lowest_plasmon_eV": 21.02, "interband_onset_eV": null, "reflectance_percent": {"450 nm": 64, "550 nm": 64, "633 nm": 64, "650 nm": 63}, "permittivity_at_633_nm": {"ε1": 5.7, "ε2": 44}, "interband_ε2": {"0.5 eV": 45, "0.75 eV": 47, "1 eV": 36, "1.25 eV": 32, "1.5 eV": 36, "2 eV": 42, "3 eV": 16, "5 eV": 13}, "colour_CIELAB": {"L*": 84, "a*": -1, "b*": -1, "C*": 1}, "sunlight_absorbed_by_an_opaque_piece_percent": 38, "daylight_through_a_10_nm_film_percent": 10, "absorption_of_a_small_sphere_in_water_um2_per_um3": {"400 to 700 nm": 9.2, "700 to 1350 nm": 3.2}, "mean_interband_ε2_from_800_to_2500_nm": 38}, "structure": {"origin_choice": 2, "cell": {"a": 7.099}, "sites": [["Ta", "8a", 0.125, 0.125, 0.125], ["V", "16d", 0.5, 0.5, 0.5]], "relaxed_in": "r²SCAN", "starting_structure": "a measured one from the Crystallography Open Database"}, "ground_state": {"method": "r²SCAN", "program": "dft", "energy_above_hull_meV_per_atom": 15, "magnetic_order": "none"}, "notes_on_the_results": {"notes": ["The mean ε₁ first rises through zero at 0.62 eV, but with an ε₂ of 46 that is too damped to count as a plasmon. The lowest zero that is sharp, or has little loss, is the plasmon at 21.02 eV.", "Up to 8 eV, the mean ε₂ of the transitions between bands has a local peak of 44 at 1.9 eV. It is already over 1 at 0.3 eV, the lowest energy that is looked at, so no onset is given. A clear window, in which it stays under 1 just above the plasmon, is looked for only where the plasmon lies under 5 eV.", "The absorption of a small sphere of it in water has no strong, clear peak between 0.5 and 5 eV, but rises to 40 μm² per μm³ by 5 eV. The sphere's plasmon needs ε₁ near −3.5 and a small ε₂.", "The remaining notes are on the crystal's structure and ground state.", "The crystal lies 15 meV per atom above another structure of this formula, one built by analogy in space group P6_3/mmc."]}, "run_times": {"this_property": ["r²SCAN single point with independent-particle optics (6 atoms, 9×9×9 k-mesh, 58 empty bands): 2.5 min on 4 vCPUs (AMD EPYC)."]}}